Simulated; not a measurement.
{"formula": "Ba3U2VO9", "space_group": "P-3m1", "property": "relaxed structure and formation energy", "method": {"name": "r²SCAN+U (U = 1 eV on uranium and 1 eV on V)", "program": "dft", "known_error": "On oxides and halides of Ce and uranium in our tests, it missed measured formation enthalpies by 0.04 eV per atom on average."}, "notes": ["A learned potential took the relaxation's first steps, and DFT finished it. No distortion of lower symmetry was looked for, except any that an order of spins or orbitals brings, so the crystal may be unstable against one.", "The values with spin–orbit coupling rest on a further run, with no atom moved and the spins started along c. All the others leave it out.", "The hull is built from a list of measured and predicted phases of these elements, in the same method. Most of those were relaxed by a learned potential and then loosely by DFT, which in a few left the potential's cell as it was.", "The energies of the metals with a U, and of O₂, F₂ and Cl₂, each have a shift that is fitted to measured formation enthalpies.", "A label such as Ba1 counts that element's sites, in the structure's order.", "The formation energy is relative to bcc Ba, uranium's fitted energy, V's fitted energy and O₂'s fitted energy.", "Our list of phases has no other structure of this formula, so none was compared.", "The moments on uranium are the spins alone, without the orbital moment, which opposes the spin and is usually as large or larger. The real moments on uranium, and their order, may be quite different, or they may vanish.", "Uranium has no stable isotope, so this crystal is radioactive.", "Its gap is called direct or indirect in the zone of the magnetic cell, which is twice as large as the crystal's primitive cell and folds its bands.", "The formation energy isn't corrected for spin–orbit coupling.", "In our tests on oxides, the gap in r²SCAN with a U missed measured ones by 0.5 eV on average, and was about as often too wide as too narrow.", "With spin–orbit coupling a gap in r²SCAN+U is usually too narrow, so it needn't be nearer the real one than the gap without.", "r²SCAN+U can choose the wrong magnetic order, or give one to a crystal that really has none."], "caution": "Some of these results are doubtful; see the notes after them.", "structure": {"cell": {"a": 6.039, "c": 7.461}, "sites": [["Ba", "1a", 0, 0, 0], ["Ba", "2d", "1/3", "2/3", 0.3484], ["U", "2d", "1/3", "2/3", 0.8214], ["V", "1b", 0, 0, 0.5], ["O", "3e", 0.5, 0, 0], ["O", "6i", 0.1659, 0.8341, 0.6649]], "relaxed_in": "r²SCAN+U (U = 1 eV on uranium and 1 eV on V)", "before_relaxation": {"source": "a calculated one from the Alexandria database", "space_group": "P-3m1", "cell": {"a": 6.096, "c": 7.521}, "sites": [["Ba", "1a", 0, 0, 0], ["Ba", "2d", "1/3", "2/3", 0.3483], ["U", "2d", "1/3", "2/3", 0.8232], ["V", "1b", 0, 0, 0.5], ["O", "3e", 0.5, 0, 0], ["O", "6i", 0.1673, 0.8327, 0.6665]]}}, "values": {"formation_energy_eV_per_atom": -3.313, "energy_above_hull_meV_per_atom": 7, "band_gap_eV": 0.96, "gap_is_direct": false, "least_direct_gap_eV": 1.07, "density_g_per_cm3": 7.63, "volume_Å3_per_atom": 15.71, "magnetic_order": "antiferromagnetic", "kind_of_order_is_decided_in_this_method": true, "net_moment_μB_per_formula_unit": 0.0, "band_gap_with_spin_orbit_eV": 0.72, "dimensions_of_bonding": 3, "is_polar": false, "nearest_neighbours_Å": {"U–O": 2.11, "V–O": 2.13, "Ba–O": 2.94}, "neighbours": {"Ba1": "12 O (6 at 3.02 and 6 at 3.04 Å) [BaO₁₂ cuboctahedron]", "Ba2": "12 O (3 at 2.94, 6 at 3.02 and 3 at 3.13 Å) [BaO₁₂ cuboctahedron]", "U": "6 O (3 at 2.11 and 3 at 2.19 Å) [UO₆ octahedron]", "V": "6 O at 2.13 Å [VO₆ octahedron]", "O1": "2 U at 2.19 Å (180° apart) and 4 Ba (2 at 3.02 and 2 at 3.13 Å)", "O2": "1 U at 2.11 Å, 1 V at 2.13 Å and 4 Ba (1 at 2.94, 2 at 3.02 and 1 at 3.04 Å)"}, "shortest_distances_of_other_pairs_Å": {"Ba–U": 3.53, "Ba–V": 3.67}, "lowest_mixture_of_other_formulas": [{"formula": "Ba2UVO6", "space_group": "Fm-3m", "share_of_atoms": 0.667, "formation_energy_eV_per_atom": -3.26, "structure_is_from": "Alexandria"}, {"formula": "BaUO3", "space_group": "Pnma", "share_of_atoms": 0.333, "formation_energy_eV_per_atom": -3.439, "structure_is_from": "the Materials Project"}], "energy_above_that_mixture_meV_per_atom": 7}, "notes_on_the_results": {"notes": ["Through its 12 O, Ba1 shares faces with 6 Ba, 6 U and 2 V, and corners with 12 Ba. Through its 12 O, Ba2 shares faces with 6 Ba, 5 U and 3 V, and corners with 12 Ba. Through its 6 O, U shares faces with 8 Ba, and corners with 3 U (U–O–U 180°) and 3 V. Through its 6 O, V shares faces with 8 Ba, and corners with 6 U.", "The relaxed crystal is itself among the listed phases, one from Alexandria.", "Occupations of the f and d shells' natural orbitals, out of 1 for each spin, with U = 1 eV on uranium and 1 eV on V: U, majority 1.00, 0.23 × 2, 0.22, 0.12, 0.10 × 2 and minority 0.17 × 3, 0.08 × 3, 0.00; V, majority 0.93 × 3, 0.17 × 2 and minority 0.14 × 2, 0.05 × 3. These 5f orbitals are found without spin–orbit coupling, which would mix them, so the real states are combinations of them.", "The electrons with a U may settle in several states, and this is the lowest that a search found in this cell."]}, "run_times": {"relaxation_and_ground_state": ["The learned potential PET-OMat, first guess at the structure, which DFT may not use (15 atoms): 11 s on 4 vCPUs (AMD EPYC).", "r²SCAN+U single point, 10 runs: from 15 s (15 atoms, 100 k-points, light settings) to 78 s (15 atoms, 100 k-points, spin-polarised, light settings) on 4 vCPUs, summing to 7.1 min.", "r²SCAN+U single point, 8 runs: from 14 s (30 atoms, 50 k-points, spin-polarised, light settings) to 60 s (30 atoms, 72 k-points, spin-polarised, light settings) on 16 vCPUs, summing to 4.8 min.", "r²SCAN+U search for the lowest filling of the orbitals, 2 runs (spin-polarised, light settings): 24 s (30 atoms, 9 k-points) and 3.5 min (15 atoms, 18 k-points) on 4 vCPUs (Intel Xeon).", "r²SCAN+U relaxation (15 atoms, 100 k-points, spin-polarised, 7 steps): 84 s on 16 vCPUs (Intel Xeon).", "r²SCAN+U single point with band energies, 4 runs (30 atoms, spin-polarised): from 25 s (72 k-points, bands at 11 k-points) to 72 s (72 k-points, bands at 51 k-points) on 16 vCPUs, summing to 2.7 min.", "r²SCAN+U+SOC single point with band energies, 2 runs (30 atoms, 36 k-points): 3.7 min (bands at 8 k-points) and 43 min (with a search for the band edges over many further k-points) on 16 vCPUs.", "Together these used 16 vCPU-hours."]}}